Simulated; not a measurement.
{"formula": "HfZrAu2Ga2", "space_group": "P-6m2", "property": "surface energy and work function", "of": {"face": "(1 0 -1 0)", "terminations": ["2 Ga, with HfZr at 1.25 Å beneath it as cut", "2 Au, with HfZr at 1.25 Å beneath it as cut"]}, "method": {"name": "r²SCAN on a slab", "program": "dft", "known_error": "In our r²SCAN tests, work functions were 0.2 eV too low on average and up to 0.7 (37 faces of 16 crystals), and five elements' mean surface energies within 21% of measurement; compounds' are untested."}, "notes": ["The surface stress is rough: in our test on one face of a metal, it went from 0.8 to 1.9 N/m with the mesh and the thickness.", "The slab's two sides differ, so its energy and stress are their means, and any pair of numbers is in the order of the terminations.", "The slab is bare and stoichiometric. A learned potential (PET-OMat) chose its cut and starting positions, from which r²SCAN relaxed it, with its middle held. A reconstruction may have been missed, and no other thickness was tried.", "The values leave out spin–orbit coupling."], "values": {"mean_surface_energy_J_per_m2": 1.96, "work_function_eV": [4.84, 5.04], "mean_tensile_surface_stress_averaged_over_directions_N_per_m": 3.4, "outer_atoms_move_out_from_slab_middle_A": [{"Ga": 0.03}, {"Au": -0.05}]}, "structure": {"cell": {"a": 4.322, "c": 6.802}, "sites": [["Hf", "1a", 0, 0, 0], ["Zr", "1b", 0, 0, 0.5], ["Au", "2h", "1/3", "2/3", 0.2085], ["Ga", "2i", "2/3", "1/3", 0.2898]], "relaxed_in": "r²SCAN", "starting_structure": "a calculated one, made by putting other elements into a structure from the Materials Project or the Crystallography Open Database and relaxing it with the learned potential PET-OMat", "slab": {"atoms": 24, "thickness_A": 15.0, "surface_cell": {"a": 4.32, "b": 6.8, "gamma": 90.0}}}, "ground_state": {"method": "r²SCAN", "program": "dft", "energy_above_hull_meV_per_atom": 0, "magnetic_order": "none"}, "notes_on_the_results": {"notes": ["The cut breaks 13.6 Au–Ga (2.56 Å), 6.8 Hf–Au (2.87 Å), 6.8 Hf–Ga (3.18 Å), 6.8 Zr–Au (3.19 Å) and 6.8 Zr–Ga (2.88 Å) bonds per nm², for the two new faces together.", "Another cut of this face gives 1.91 J/m², as the mean of its two sides."]}, "run_times": {"this_property": ["The learned potential PET-OMat, first guess at the structure, which DFT may not use (6 atoms): 9 s on 4 vCPUs (AMD EPYC).", "The learned potential PET-OMat, screening and relaxations of candidate slabs, 4 runs (at most 112 atoms): from 24 s (1 face) to 2.5 min (12 faces) on 16 vCPUs, summing to 4.7 min.", "r²SCAN relaxation in a fixed cell, 6 runs (cell with vacuum): from 9 s (12 atoms, 81 k-points, 5 steps) to 8.3 min (60 atoms, 25 k-points, 7 steps) on 16 vCPUs, summing to 17 min.", "r²SCAN single point, 4 runs: from 32 s (6 atoms, 1,690 k-points) to 3.2 min (6 atoms, 1,820 k-points) on 4 vCPUs (Intel Xeon), summing to 6.5 min.", "r²SCAN single point, 8 runs: from 41 s (12 atoms, 1,040 k-points) to 6.5 min (60 atoms, 49 k-points, cell with vacuum) on 16 vCPUs, summing to 16 min.", "Together these used 10 vCPU-hours.", "These runs were for 6 cuts of its faces together."]}}